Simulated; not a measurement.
{"formula": "FeV2O6", "space_group": "C2/c", "property": "infrared spectrum", "method": {"name": "r²SCAN+U (U = 2.5 eV on Fe and 1 eV on V), from the harmonic vibrations at Γ and the Born charges, with those charges from Berry phases, and with the electronic permittivity in HSE06", "program": "dft", "known_error": "In our tests of r²SCAN on 200 measured infrared and Raman lines of 41 crystals, half of the frequencies were within 1.6% and nine in ten within 7%, soft ones worst, but no intensity was compared with a measurement; none of those tests was on a magnet."}, "notes": ["In our tests HSE06's electronic permittivity was 5% below the measured one in MnO, and 7 to 25% below PBEsol+U's in four oxides.", "By symmetry, the optical modes are 13Ag + 14Bg, seen in Raman spectra alone; and 12Au + 12Bu, seen in infrared spectra alone.", "Only a few kinds of bond are examined in naming a mode's motion, so it may also stretch others.", "The lines are at their harmonic, transverse frequencies. Stability away from Γ wasn't calculated. Intensities are areas, averaged over directions and for a mole of the formula as it's written. A relative one has the largest as 100, and is null where symmetry forbids the line. Brackets give the direction of the field that is absorbed. Only the main shares of the kinetic energy are given.", "The remaining notes are on the crystal's structure and ground state.", "In our tests on oxides, the gap in r²SCAN with a U missed measured ones by 0.5 eV on average, and was about as often too wide as too narrow.", "r²SCAN+U can choose the wrong magnetic order, or give one to a crystal that really has none."], "values": {"infrared_active_lines": 24, "strongest_line_cm-1": 666, "its_intensity_km_per_mol": 4748, "total_intensity_km_per_mol": 9915, "highest_polar_longitudinal_frequency_cm-1": 1011, "lines": [{"frequency_cm-1": 66, "symmetry": "Bg", "relative_intensity": null, "raman_active": true, "kinetic_energy": "O 55%, V 43%"}, {"frequency_cm-1": 82, "symmetry": "Bu (⊥ b)", "relative_intensity": 0, "raman_active": false, "kinetic_energy": "O 83%"}, {"frequency_cm-1": 90, "symmetry": "Ag", "relative_intensity": null, "raman_active": true, "kinetic_energy": "O 56%, V 41%"}, {"frequency_cm-1": 115, "symmetry": "Au (∥ b)", "relative_intensity": 0, "raman_active": false, "kinetic_energy": "O 49%, Fe 28%, V 23%"}, {"frequency_cm-1": 118, "symmetry": "Ag", "relative_intensity": null, "raman_active": true, "kinetic_energy": "O 60%, V 37%"}, {"frequency_cm-1": 122, "symmetry": "Bg", "relative_intensity": null, "raman_active": true, "kinetic_energy": "Fe 58%, O 26%, V 16%"}, {"frequency_cm-1": 129, "symmetry": "Ag", "relative_intensity": null, "raman_active": true, "kinetic_energy": "O 52%, V 28%, Fe 20%"}, {"frequency_cm-1": 148, "symmetry": "Ag", "relative_intensity": null, "raman_active": true, "kinetic_energy": "Fe 42%, O 38%, V 21%"}, {"frequency_cm-1": 157, "symmetry": "Bu (⊥ b)", "relative_intensity": 1, "raman_active": false, "kinetic_energy": "Fe 58%, O 26%, V 16%"}, {"frequency_cm-1": 158, "symmetry": "Bu (⊥ b)", "relative_intensity": 0, "raman_active": false, "kinetic_energy": "O 59%, Fe 23%, V 17%"}, {"frequency_cm-1": 161, "symmetry": "Bg", "relative_intensity": null, "raman_active": true, "kinetic_energy": "Fe 72%, O 24%"}, {"frequency_cm-1": 180, "symmetry": "Bg", "relative_intensity": null, "raman_active": true, "kinetic_energy": "O 87%"}, {"frequency_cm-1": 188, "symmetry": "Au (∥ b)", "relative_intensity": 0, "raman_active": false, "kinetic_energy": "O 81%"}, {"frequency_cm-1": 195, "symmetry": "Bg", "relative_intensity": null, "raman_active": true, "kinetic_energy": "O 56%, V 31%"}, {"frequency_cm-1": 213, "symmetry": "Bu (⊥ b)", "relative_intensity": 2, "raman_active": false, "kinetic_energy": "O 70%, V 19%"}, {"frequency_cm-1": 214, "symmetry": "Au (∥ b)", "relative_intensity": 0, "raman_active": false, "kinetic_energy": "O 69%, V 23%"}, {"frequency_cm-1": 227, "symmetry": "Bg", "relative_intensity": null, "raman_active": true, "kinetic_energy": "O 66%, V 23%"}, {"frequency_cm-1": 237, "symmetry": "Au (∥ b)", "relative_intensity": 0, "raman_active": false, "kinetic_energy": "O 72%, V 28%"}, {"frequency_cm-1": 263, "symmetry": "Ag", "relative_intensity": null, "raman_active": true, "kinetic_energy": "O 74%, V 24%"}, {"frequency_cm-1": 271, "symmetry": "Ag", "relative_intensity": null, "raman_active": true, "kinetic_energy": "O 85%"}, {"frequency_cm-1": 273, "symmetry": "Bu (⊥ b)", "relative_intensity": 4, "raman_active": false, "kinetic_energy": "O 46%, Fe 33%, V 21%"}, {"frequency_cm-1": 281, "symmetry": "Bg", "relative_intensity": null, "raman_active": true, "kinetic_energy": "O 69%, Fe 27%"}, {"frequency_cm-1": 283, "symmetry": "Au (∥ b)", "relative_intensity": 3, "raman_active": false, "kinetic_energy": "O 56%, Fe 32%"}, {"frequency_cm-1": 285, "symmetry": "Bu (⊥ b)", "relative_intensity": 0, "raman_active": false, "kinetic_energy": "O 87%"}, {"frequency_cm-1": 291, "symmetry": "Ag", "relative_intensity": null, "raman_active": true, "kinetic_energy": "O 62%, V 21%, Fe 17%"}, {"frequency_cm-1": 305, "symmetry": "Bg", "relative_intensity": null, "raman_active": true, "kinetic_energy": "O 77%, V 16%"}, {"frequency_cm-1": 318, "symmetry": "Bu (⊥ b)", "relative_intensity": 6, "raman_active": false, "kinetic_energy": "O 71%"}, {"frequency_cm-1": 334, "symmetry": "Au (∥ b)", "relative_intensity": 0, "raman_active": false, "kinetic_energy": "O 85%"}, {"frequency_cm-1": 338, "symmetry": "Au (∥ b)", "relative_intensity": 0, "raman_active": false, "kinetic_energy": "O 92%"}, {"frequency_cm-1": 346, "symmetry": "Bg", "relative_intensity": null, "raman_active": true, "kinetic_energy": "O 93%"}, {"frequency_cm-1": 351, "symmetry": "Bu (⊥ b)", "relative_intensity": 0, "raman_active": false, "kinetic_energy": "O 95%"}, {"frequency_cm-1": 353, "symmetry": "Bg", "relative_intensity": null, "raman_active": true, "kinetic_energy": "O 85%"}, {"frequency_cm-1": 358, "symmetry": "Ag", "relative_intensity": null, "raman_active": true, "kinetic_energy": "O 84%"}, {"frequency_cm-1": 382, "symmetry": "Ag", "relative_intensity": null, "raman_active": true, "kinetic_energy": "O 93%"}, {"frequency_cm-1": 398, "symmetry": "Au (∥ b)", "relative_intensity": 3, "raman_active": false, "kinetic_energy": "O 87%"}, {"frequency_cm-1": 492, "symmetry": "Bu (⊥ b)", "relative_intensity": 1, "raman_active": false, "kinetic_energy": "O 62%, V 38%"}, {"frequency_cm-1": 537, "symmetry": "Ag", "relative_intensity": null, "raman_active": true, "kinetic_energy": "O 70%, V 30%"}, {"frequency_cm-1": 592, "symmetry": "Bg", "relative_intensity": null, "raman_active": true, "kinetic_energy": "V 71%, O 29%"}, {"frequency_cm-1": 593, "symmetry": "Au (∥ b)", "relative_intensity": 0, "raman_active": false, "kinetic_energy": "V 68%, O 32%"}, {"frequency_cm-1": 666, "symmetry": "Bu (⊥ b)", "relative_intensity": 100, "raman_active": false, "kinetic_energy": "O 80%, V 20%", "motion": "stretches V–O"}, {"frequency_cm-1": 673, "symmetry": "Ag", "relative_intensity": null, "raman_active": true, "kinetic_energy": "O 80%, V 20%", "motion": "stretches V–O"}, {"frequency_cm-1": 719, "symmetry": "Bg", "relative_intensity": null, "raman_active": true, "kinetic_energy": "O 67%, V 33%", "motion": "stretches V–O"}, {"frequency_cm-1": 791, "symmetry": "Au (∥ b)", "relative_intensity": 7, "raman_active": false, "kinetic_energy": "O 70%, V 30%", "motion": "stretches V–O"}, {"frequency_cm-1": 825, "symmetry": "Bu (⊥ b)", "relative_intensity": 37, "raman_active": false, "kinetic_energy": "O 69%, V 30%", "motion": "stretches V–O"}, {"frequency_cm-1": 869, "symmetry": "Ag", "relative_intensity": null, "raman_active": true, "kinetic_energy": "O 68%, V 31%", "motion": "stretches V–O"}, {"frequency_cm-1": 877, "symmetry": "Bg", "relative_intensity": null, "raman_active": true, "kinetic_energy": "O 72%, V 27%", "motion": "stretches V–O"}, {"frequency_cm-1": 901, "symmetry": "Au (∥ b)", "relative_intensity": 31, "raman_active": false, "kinetic_energy": "O 79%, V 21%", "motion": "stretches V–O"}, {"frequency_cm-1": 936, "symmetry": "Au (∥ b)", "relative_intensity": 7, "raman_active": false, "kinetic_energy": "O 91%", "motion": "stretches V–O"}, {"frequency_cm-1": 937, "symmetry": "Bg", "relative_intensity": null, "raman_active": true, "kinetic_energy": "O 93%", "motion": "stretches V–O"}, {"frequency_cm-1": 941, "symmetry": "Ag", "relative_intensity": null, "raman_active": true, "kinetic_energy": "O 79%, V 21%", "motion": "stretches V–O"}, {"frequency_cm-1": 951, "symmetry": "Bu (⊥ b)", "relative_intensity": 5, "raman_active": false, "kinetic_energy": "O 76%, V 24%", "motion": "stretches V–O"}]}, "structure": {"cell": {"a": 9.964, "b": 9.056, "c": 5.803, "beta": 110.42}, "sites": [["Fe", "4e", 0, 0.086, 0.25], ["V", "8f", 0.2021, 0.4101, 0.2413], ["O", "8f", 0.1177, 0.0797, 0.647], ["O", "8f", 0.1388, 0.4917, 0.946], ["O", "8f", 0.1458, 0.238, 0.2225]], "relaxed_in": "r²SCAN+U (U = 2.5 eV on Fe and 1 eV on V)", "starting_structure": "a calculated one from the Materials Project"}, "ground_state": {"method": "r²SCAN+U", "program": "dft", "energy_above_hull_meV_per_atom": 15, "magnetic_order": "antiferromagnetic"}, "notes_on_the_results": {"notes": ["The Born charges, as means over directions and each element's atoms, are 2.66 for Fe, 4.40 for V and −1.91 for O. A line's dipole needn't follow from the mean Born charges, since their principal values run from 2.06 to 3.23 for Fe, from 3.30 to 5.75 for V and from −5.73 to −0.50 for O."]}, "run_times": {"this_property": ["r²SCAN+U finite-difference Γ-point phonons with their ground state (36 atoms, 48 k-points, spin-polarised): 37 min on 16 vCPUs (AMD EPYC).", "r²SCAN+U single point with Berry-phase polarisation (36 atoms, 112 k-points, spin-polarised): 2.9 min on 4 vCPUs (Intel Xeon 6975P-C).", "r²SCAN+U single point with Berry-phase polarisation, 24 runs (36 atoms, 112 k-points, spin-polarised): 2.9 to 14 min each on 16 vCPUs, summing to 2.5 h.", "r²SCAN+U single point with Berry-phase polarisation, 3 runs (36 atoms, 112 k-points, spin-polarised): 12 to 13 s each on one H100 GPU, summing to 38 s.", "HSE06 single point (36 atoms, 20 k-points, spin-polarised): 21 min on 16 vCPUs (Intel Xeon 6975P-C).", "HSE06 DFPT permittivity and Born charges with their ground state (36 atoms, 20 k-points, further k-points of its own for the field's response, spin-polarised): 13 min on 32 vCPUs (AMD EPYC).", "Together these used 62 vCPU-hours and 38 s of an H100."]}}